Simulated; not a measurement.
{"material": "amorphous Nb₀.₇Hf₀.₃O₂.₀₁N₀.₂₂ on GaN", "family": "amorphous insulators on GaN and silicon carbide", "design": {"channel": "GaN", "host": "Nb", "guest": "Hf", "share": 0.3, "nitrogen": 0.1}, "what": "one cell of amorphous Nb₀.₇Hf₀.₃O₂.₀₁N₀.₂₂", "formula": "Hf9Nb21N7O60", "method": "Quenched from the melt with the learned potential PET-MAD, which also gave the vibrations, and relaxed with its cell in r²SCAN (our DFT code). The gap with vibrations is from one snapshot, so its difference from the gap at rest is noisy. A gap is at Γ. It passes over one filled level for every 20 anions, and up to as many empty ones that are spread over fewer than ten atoms. The optical permittivity is from r²SCAN in VASP.", "check_against_measurements": {"summary": "Barriers for holes were compared with 18 photoemission values from three groups, mostly of simple oxides on GaN. A change of insulator within one group's values was 0.63 eV off, against 1.03 eV for predicting no change, but among the metal oxides alone it was hardly better than predicting no change. Barriers for electrons failed the same check (1.6 eV off, no better than no change), and oxynitrides, the interface's own dipole and the other properties are unchecked.", "properties": {"barrier for holes": {"bar": "missed, with an error in a change of 0.63 eV, where 0.5 was allowed and predicting no change gives 1.03", "least_change_taken_as_resolved": "0.65 eV"}}, "failed": {"barrier for electrons": "an error in a change of 1.63 eV, against a bar of 0.50 and 1.60 for predicting no change"}}, "known_limit": "Against 12 measured cases on GaN and SiC, ten of this method's conduction edges were within about 0.8 eV, as often high as low. MgO's was about 3 eV too low, and that of an oxide of Al and Ti 1.5 eV too high. So a change in the barrier for electrons between insulators was no better than predicting none.", "caveats": ["By our own rule, a cell is partly crystallised if its cations' strongest Bragg peak is over half a perfect crystal's. Glassy ones have 0.15 to 0.4 of it, and some lie between.", "The hybrid's gaps of these glasses can miss those of real films by about 2 eV either way. Silica's is 9.9 eV against a measured 8.9 (Afanas'ev and Stesmans, 2000), and MgO's barriers on GaN are 2.3 eV for holes and 0.1 for electrons, against a measured 1.2 and 2.8 (Supardan and colleagues, 2019)."], "quench_ps": 13.8, "partly_crystallised": false, "gap_ev": {"r2scan": 2.832, "hse06": 3.764, "dielectric_dependent_pbe0": 4.428, "dielectric_dependent_pbe0_with_vibrations": 4.422}, "cations": {"Hf": {"anions_around": 6.0, "median_bond_angstrom": 2.068}, "Nb": {"anions_around": 5.286, "median_bond_angstrom": 1.937}}, "largest_force_left_ev_angstrom": 0.172, "structure_from_learned_potential": {"lattice_angstrom": [[11.505, 0.0, 0.0], [0.0, 11.505, 0.0], [0.0, 0.0, 11.505]], "sites_fractional": [["O", 0.8392, 0.432, 0.5539], ["Nb", 0.1378, 0.9262, 0.3305], ["N", 0.4245, 0.1707, 0.7288], ["O", 0.5029, 0.2169, 0.4036], ["Nb", 0.6282, 0.1426, 0.1395], ["O", 0.4048, 0.4783, 0.3882], ["N", 0.1551, 0.7973, 0.2294], ["Nb", 0.9225, 0.1683, 0.246], ["O", 0.4731, 0.1183, 0.2041], ["O", 0.876, 0.3021, 0.9379], ["Nb", 0.4409, 0.4438, 0.0174], ["O", 0.7746, 0.7622, 0.0561], ["O", 0.4225, 0.3332, 0.8856], ["O", 0.0205, 0.8377, 0.4449], ["O", 0.2747, 0.2778, 0.3269], ["Hf", 0.4131, 0.8092, 0.5396], ["Nb", 0.4256, 0.9244, 0.9885], ["Nb", 0.7351, 0.3869, 0.9296], ["O", 0.595, 0.481, 0.9736], ["Nb", 0.6602, 0.1825, 0.4316], ["O", 0.4884, 0.6676, 0.4685], ["O", 0.61, 0.0697, 0.5451], ["O", 0.4565, 0.9238, 0.3924], ["Hf", 0.2178, 0.0545, 0.6163], ["N", 0.2025, 0.6078, 0.4514], ["O", 0.9936, 0.0157, 0.3019], ["O", 0.2925, 0.4296, 0.6707], ["O", 0.6543, 0.0337, 0.3067], ["O", 0.0364, 0.1299, 0.8844], ["O", 0.755, 0.8026, 0.7912], ["O", 0.4301, 0.8901, 0.1442], ["O", 0.4385, 0.0824, 0.959], ["Hf", 0.7471, 0.4209, 0.2458], ["N", 0.9977, 0.6547, 0.1027], ["N", 0.6238, 0.248, 0.0149], ["N", 0.5617, 0.8572, 0.6338], ["O", 0.9231, 0.0385, 0.661], ["O", 0.1881, 0.3067, 0.882], ["O", 0.2478, 0.8293, 0.4395], ["O", 0.9642, 0.6297, 0.5294], ["Nb", 0.154, 0.8112, 0.8328], ["Hf", 0.5442, 0.6018, 0.3089], ["Hf", 0.3849, 0.5398, 0.5612], ["O", 0.6803, 0.289, 0.5444], ["O", 0.8916, 0.3252, 0.2821], ["O", 0.6703, 0.5773, 0.1868], ["Nb", 0.1003, 0.7128, 0.5264], ["O", 0.8621, 0.5775, 0.2955], ["Nb", 0.1331, 0.5857, 0.0553], ["Nb", 0.2518, 0.6902, 0.3095], ["O", 0.8368, 0.1293, 0.4139], ["O", 0.0127, 0.8577, 0.8913], ["O", 0.608, 0.0513, 0.7983], ["O", 0.8295, 0.001, 0.9015], ["O", 0.5417, 0.8446, 0.9149], ["O", 0.2138, 0.5393, 0.2129], ["O", 0.6739, 0.4913, 0.3895], ["Nb", 0.2916, 0.299, 0.7606], ["Hf", 0.9242, 0.9946, 0.4902], ["O", 0.8156, 0.4724, 0.0741], ["O", 0.0773, 0.4436, 0.0225], ["O", 0.1885, 0.2105, 0.6706], ["Hf", 0.6836, 0.4293, 0.6564], ["O", 0.3993, 0.689, 0.251], ["O", 0.6202, 0.7714, 0.2937], ["O", 0.7677, 0.4827, 0.8065], ["O", 0.334, 0.1011, 0.4918], ["Hf", 0.7136, 0.8806, 0.9468], ["O", 0.1348, 0.9642, 0.746], ["O", 0.1546, 0.6671, 0.912], ["O", 0.3389, 0.5579, 0.9995], ["O", 0.8088, 0.1279, 0.148], ["O", 0.6678, 0.2645, 0.2657], ["O", 0.3452, 0.6877, 0.6383], ["Nb", 0.3246, 0.4163, 0.2536], ["O", 0.0417, 0.2026, 0.1376], ["Nb", 0.3664, 0.1414, 0.342], ["O", 0.249, 0.0318, 0.279], ["Nb", 0.5521, 0.912, 0.2665], ["O", 0.6497, 0.303, 0.7923], ["O", 0.6336, 0.9838, 0.0779], ["O", 0.1243, 0.7419, 0.685], ["O", 0.3588, 0.947, 0.6515], ["Nb", 0.8202, 0.5635, 0.4746], ["Nb", 0.5316, 0.1955, 0.8587], ["Nb", 0.5149, 0.0249, 0.6651], ["Nb", 0.7108, 0.7872, 0.6369], ["O", 0.5247, 0.4767, 0.6355], ["Hf", 0.0416, 0.2757, 0.9808], ["O", 0.3334, 0.3408, 0.1096], ["O", 0.4779, 0.4693, 0.1897], ["O", 0.1014, 0.0312, 0.4954], ["O", 0.8038, 0.8742, 0.5358], ["Nb", 0.8356, 0.6305, 0.1328], ["O", 0.2856, 0.8729, 0.9181], ["Nb", 0.9668, 0.0085, 0.8151], ["N", 0.7181, 0.6259, 0.5876]]}, "structure_after_r2scan": {"lattice_angstrom": [[11.618, 0.524, 0.022], [0.524, 11.912, 0.314], [0.022, 0.314, 11.296]], "sites_fractional": [["O", 0.8242, 0.4451, 0.5843], ["Nb", 0.1489, 0.9295, 0.3518], ["N", 0.4302, 0.1863, 0.7122], ["O", 0.4875, 0.242, 0.3907], ["Nb", 0.6366, 0.1246, 0.1286], ["O", 0.3455, 0.478, 0.4115], ["N", 0.2027, 0.802, 0.2739], ["Nb", 0.9204, 0.1603, 0.2273], ["O", 0.4741, 0.1059, 0.2056], ["O", 0.867, 0.329, 0.9371], ["Nb", 0.4497, 0.4136, 0.0103], ["O", 0.7812, 0.7611, 0.0449], ["O", 0.427, 0.3266, 0.8767], ["O", 0.0228, 0.8501, 0.4589], ["O", 0.2835, 0.2581, 0.3171], ["Hf", 0.3965, 0.8131, 0.5576], ["Nb", 0.425, 0.9232, 0.9816], ["Nb", 0.7124, 0.3537, 0.9098], ["O", 0.6204, 0.4305, 0.0359], ["Nb", 0.6637, 0.177, 0.4068], ["O", 0.4311, 0.6807, 0.4498], ["O", 0.5964, 0.0789, 0.5168], ["O", 0.4476, 0.9385, 0.3798], ["Hf", 0.2082, 0.0466, 0.609], ["N", 0.2103, 0.6421, 0.4839], ["O", 0.9995, 0.0134, 0.2972], ["O", 0.284, 0.4339, 0.6792], ["O", 0.6601, 0.0259, 0.2975], ["O", 0.0021, 0.1517, 0.8717], ["O", 0.7483, 0.7984, 0.7738], ["O", 0.4346, 0.8882, 0.1418], ["O", 0.4377, 0.0765, 0.9435], ["Hf", 0.7146, 0.4229, 0.2148], ["N", 0.0033, 0.6485, 0.1063], ["N", 0.6188, 0.221, 0.9906], ["N", 0.5531, 0.8718, 0.6037], ["O", 0.9086, 0.0416, 0.6612], ["O", 0.1935, 0.2778, 0.8839], ["O", 0.2401, 0.895, 0.5025], ["O", 0.9603, 0.6261, 0.5499], ["Nb", 0.1566, 0.8191, 0.8484], ["Hf", 0.5736, 0.6196, 0.3317], ["Hf", 0.3636, 0.5528, 0.5811], ["O", 0.684, 0.2818, 0.5119], ["O", 0.8613, 0.3037, 0.2573], ["O", 0.6698, 0.5989, 0.187], ["Nb", 0.0821, 0.7172, 0.5483], ["O", 0.8656, 0.6377, 0.3172], ["Nb", 0.1365, 0.5734, 0.0623], ["Nb", 0.2841, 0.659, 0.3146], ["O", 0.8287, 0.1259, 0.3974], ["O", 0.0228, 0.8788, 0.9137], ["O", 0.5995, 0.0364, 0.7716], ["O", 0.8198, 0.9947, 0.8931], ["O", 0.5433, 0.8436, 0.9105], ["O", 0.2155, 0.5604, 0.2137], ["O", 0.7144, 0.4892, 0.3798], ["Nb", 0.2871, 0.2903, 0.7509], ["Hf", 0.9214, 0.0013, 0.4909], ["O", 0.8417, 0.4873, 0.1137], ["O", 0.0858, 0.438, 0.0161], ["O", 0.199, 0.2071, 0.658], ["Hf", 0.6709, 0.4016, 0.6356], ["O", 0.4249, 0.6529, 0.2355], ["O", 0.6202, 0.7804, 0.3067], ["O", 0.6902, 0.4711, 0.7994], ["O", 0.3584, 0.0947, 0.5088], ["Hf", 0.7148, 0.8723, 0.9295], ["O", 0.1248, 0.9725, 0.7454], ["O", 0.17, 0.6812, 0.9336], ["O", 0.3552, 0.5342, 0.9903], ["O", 0.8095, 0.1149, 0.131], ["O", 0.6533, 0.2501, 0.2423], ["O", 0.367, 0.691, 0.6719], ["Nb", 0.4061, 0.369, 0.3141], ["O", 0.0388, 0.1978, 0.1213], ["Nb", 0.3658, 0.119, 0.3384], ["O", 0.2427, 0.0404, 0.2878], ["Nb", 0.553, 0.919, 0.2606], ["O", 0.6624, 0.2692, 0.7697], ["O", 0.6314, 0.9739, 0.0739], ["O", 0.1154, 0.7506, 0.7041], ["O", 0.359, 0.9528, 0.6811], ["Nb", 0.8234, 0.5723, 0.4762], ["Nb", 0.5372, 0.17, 0.842], ["Nb", 0.4921, 0.0342, 0.6355], ["Nb", 0.705, 0.8023, 0.6136], ["O", 0.5237, 0.479, 0.5869], ["Hf", 0.0408, 0.287, 0.9712], ["O", 0.3879, 0.348, 0.1433], ["O", 0.5361, 0.4491, 0.2739], ["O", 0.0814, 0.0585, 0.4944], ["O", 0.7992, 0.893, 0.5275], ["Nb", 0.844, 0.6378, 0.1504], ["O", 0.2855, 0.8796, 0.923], ["Nb", 0.9598, 0.0215, 0.8177], ["N", 0.6994, 0.6633, 0.5315]]}, "run_times": ["r²SCAN and HSE06 on the channel's crystal in our DFT code (4 atoms): 11 s on 16 vCPUs (Intel Xeon).", "melt, quench and vibrations of the glass with PET-MAD, 6 runs (97 atoms): 1,223 to 1,701 s each on 4 vCPUs (AMD EPYC).", "r²SCAN relaxation of the glass in our DFT code, 6 runs (97 atoms): 277 to 909 s each on 16 vCPUs (Intel Xeon).", "levels of the glass in our DFT code, once with HSE06 and twice with dielectric-dependent PBE0, 6 runs (97 atoms): 410 to 1,026 s each on 16 vCPUs (AMD EPYC, Intel Xeon).", "melt and quench of the insulator on the channel with PET-MAD, 10 runs (283 atoms): 596 to 1,910 s each on 16 vCPUs (AMD EPYC, Intel Xeon).", "r²SCAN relaxation of the stack in our DFT code, 10 runs (373 atoms): 448 to 1,454 s each on 16 vCPUs (Intel Xeon)."]}